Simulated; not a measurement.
{"formula": "Ba3Bi2(PO4)4", "space_group": "C2/c", "property": "Bader charges", "method": {"name": "r²SCAN, with Bader's analysis of the density", "program": "our DFT code", "known_error": "In our tests on over 100 crystals, our DFT code's and VASP's mean charges of an element differed by 0.01 e in the median, and by about 0.3 e at most, in perchlorates, where our DFT code's match a calculation with all the electrons."}, "notes": ["Sites are numbered by element in the order of the structure's list, and are given only where an element's atoms differ by 0.05 e or more.", "A Bader charge is not an oxidation state: in a salt it's usually smaller, and in an alloy it also counts how the atoms share the space.", "Our own script averages the atoms' charges, and gives any maximum of the density on a bond between two like atoms of a non-metal or metalloid to those atoms.", "The values leave out spin–orbit coupling.", "The remaining notes are on the crystal's structure and ground state.", "With spin–orbit coupling a gap in r²SCAN is usually too narrow, so it needn't be nearer the real one than the gap without."], "caution": "The crystal's structure or ground state is in some doubt; see the notes after the results.", "structure": {"cell": {"a": 20.474, "b": 8.804, "c": 8.739, "beta": 109.99}, "sites": [["Ba", "4e", 0, 0.0548, 0.25], ["Ba", "8f", 0.2166, 0.0622, 0.7744], ["Bi", "8f", 0.0812, 0.4418, 0.6843], ["P", "8f", 0.1112, 0.2127, 0.9876], ["P", "8f", 0.1447, 0.3061, 0.4508], ["O", "8f", 0.0651, 0.319, 0.4031], ["O", "8f", 0.0737, 0.0889, 0.0467], ["O", "8f", 0.0795, 0.3736, -0.0034], ["O", "8f", 0.0949, 0.1934, 0.7987], ["O", "8f", 0.1695, 0.4263, 0.3517], ["O", "8f", 0.1733, 0.358, 0.6347], ["O", "8f", 0.1708, 0.1485, 0.4386], ["O", "8f", 0.1896, 0.2079, 0.0731]], "relaxed_in": "r²SCAN", "starting_structure": "a measured one from the Crystallography Open Database"}, "values": {"mean_charges_e": {"Ba": 1.71, "Bi": 2.05, "P": 3.85, "O": -1.54}, "charges_of_unlike_sites_e": {"O1": -1.55, "O2": -1.58, "O3": -1.52, "O4": -1.53, "O5": -1.49, "O6": -1.49, "O7": -1.57, "O8": -1.58}, "mean_basin_volumes_Å3": {"Ba": 23.8, "Bi": 18.8, "P": 2.8, "O": 15.6}}, "ground_state": {"method": "r²SCAN", "program": "our DFT code", "energy_above_hull_meV_per_atom": 0, "magnetic_order": "none"}, "notes_on_the_results": {"notes": ["The remaining notes are on the crystal's structure and ground state.", "The ground state's band edges weren't searched for again with spin–orbit coupling, so its gap with that may be too wide.", "Without spin–orbit coupling, a wide gap in r²SCAN of an oxide of Bi is typically within about 10% of the measured edge of absorption."]}, "run_times": {"this_property": ["Our DFT code, r²SCAN single point with Bader charges (50 atoms, 60 k-points): 54 s on 16 vCPUs (AMD EPYC)."]}}